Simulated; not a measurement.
{"formula": "La2Ni3IrSb4", "space_group": "P-4m2", "property": "electric field gradients and quadrupole couplings", "method": {"name": "r²SCAN", "program": "our DFT code", "known_error": "These runs use's own PAW data, which differ from the ground state's."}, "notes": ["The gradients are for atoms at rest. Vzz is the tensor's principal value of largest size. A coupling is the size of eQVzz/h, for the isotope's tabulated quadrupole moment Q (Stone, IAEA, INDC(NDS)-0833, 2021). A site's number counts its element's sites in the structure's order.", "Spin–orbit coupling is left out, which can move the gradients at and beside Ir and Sb. In our tests it moved some heavy elements' by next to nothing, and Bi's in Bi₂Se₃ by over half."], "structure": {"cell": {"a": 4.53, "c": 10.081}, "sites": [["La", "2g", 0, 0.5, 0.2422], ["Ni", "1a", 0, 0, 0], ["Ni", "2g", 0, 0.5, 0.6176], ["Ir", "1b", 0.5, 0.5, 0], ["Sb", "1c", 0.5, 0.5, 0.5], ["Sb", "1d", 0, 0, 0.5], ["Sb", "2g", 0, 0.5, 0.8673]], "relaxed_in": "r²SCAN", "starting_structure": "a calculated one from the Alexandria database"}, "values": {"sites": {"La": {"Vzz_1e21_V_per_m2": 1.81, "asymmetry": 0.57, "isotope": "139La", "quadrupole_coupling_size_MHz": 9.01, "highest_NQR_line_MHz": 1.87}, "Ni1": {"Vzz_1e21_V_per_m2": 1.08, "asymmetry": 0.0, "isotope": "61Ni", "quadrupole_coupling_size_MHz": 4.22, "highest_NQR_line_MHz": 2.11}, "Ni2": {"Vzz_1e21_V_per_m2": 0.71, "asymmetry": 0.07, "isotope": "61Ni", "quadrupole_coupling_size_MHz": 2.77, "highest_NQR_line_MHz": 1.39}, "Ir": {"Vzz_1e21_V_per_m2": -12.2, "asymmetry": 0.0, "Vzz_axis": "along c", "isotope": "191Ir", "quadrupole_coupling_size_MHz": 241, "highest_NQR_line_MHz": 121}, "Sb1": {"Vzz_1e21_V_per_m2": -19.5, "asymmetry": 0.0, "isotope": "121Sb", "quadrupole_coupling_size_MHz": 256, "highest_NQR_line_MHz": 76.9}, "Sb2": {"Vzz_1e21_V_per_m2": -18.7, "asymmetry": 0.0, "isotope": "121Sb", "quadrupole_coupling_size_MHz": 245, "highest_NQR_line_MHz": 73.6}, "Sb3": {"Vzz_1e21_V_per_m2": 2.4, "asymmetry": 0.23, "isotope": "121Sb", "quadrupole_coupling_size_MHz": 31.5, "highest_NQR_line_MHz": 9.36}}}, "ground_state": {"method": "r²SCAN", "program": "our DFT code", "energy_above_hull_meV_per_atom": 33, "magnetic_order": "none"}, "notes_on_the_results": {"notes": ["By Löwdin's projections in our DFT code, Ir's d orbitals hold 8.26 electrons, and dxy + dx²−y² − (dxz + dyz)/2 − dz² is −0.03, with z along the axis of Vzz. These counts move charge from anions to cations, so they compare only between sites with like neighbours, and to about 0.03 electron. A positive imbalance makes Vzz more positive, but uneven p orbitals, which aren't counted, often outweigh it.", "The gradient at Ir is less sure than the known error says.", "The gradient at Ni1 and Ni2 is less sure than the known error says. In our repeats of gradients over 0.3 × 10²¹ V/m² that passed our other checks, our DFT code's and VASP's sizes differed by over a quarter at 17 of 48 sites of Ni, against 4% of the sites of most other elements.", "At La, Ni1, Ni2, Sb1, Sb2 and Sb3, a coarser mesh of k-points may change the gradient by up to a quarter, or by 0.04 × 10²¹ V/m² where it is small."]}, "run_times": {"this_property": ["Our DFT code, r²SCAN single point with electric field gradients (10 atoms, 1,960 k-points): 3.0 min on 4 vCPUs (Intel Xeon).", "Our DFT code, r²SCAN single point with electric field gradients on a coarser k-mesh as a check (10 atoms, 968 k-points): 57 s on 4 vCPUs (Intel Xeon).", "Our DFT code, r²SCAN single point (10 atoms, 432 k-points): 66 s on 4 vCPUs (AMD EPYC).", "Together these used 20 vCPU-minutes."]}}